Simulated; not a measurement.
{"formula": "TaTe4", "space_group": "P4/mcc", "property": "shifts of the vibrations at Γ with pressure", "method": {"name": "harmonic modes at Γ, from force constants by displacements in r²SCAN+rVV10, in cells with 2% less and more volume, with the shape and atoms relaxed", "program": "The DFT code, with our own scripts for the modes and their slopes", "known_error": "In our only test on a metal, Sb, the slope was nearly twice the measured one, while in 14 insulators without moments, half of 62 measured slopes, all under 10 cm⁻¹ per GPa, were met within 0.4."}, "notes": ["A Grüneisen parameter is −d ln ν/d ln V, and a slope is that times the frequency over the bulk modulus, both at zero pressure and 0 K.", "In our tests, two codes' Grüneisen parameters differed by up to 0.15 for lines above 170 cm⁻¹, and mostly by up to 0.4 for those from 90 to 150, and none under 90 was compared. For a line near 90 cm⁻¹ that pressure softens fast, they were −5.9 and −4.4.", "The k-points can move a metal's low modes far: in our tests a denser mesh raised one by half in one metal, and made a large imaginary one real in another.", "The values leave out spin–orbit coupling.", "The remaining notes are on the crystal's structure and ground state.", "A real form can lie above another if it is made at high pressure or temperature. DFT can also misrank two forms, as r²SCAN puts rutile above anatase, and hcp Co above bcc."], "caution": "Some of these results are doubtful; see the notes after them.", "values": {"highest_mode_slope_cm-1_per_GPa": 2.3, "highest_mode_gruneisen_parameter": 0.55, "least_gruneisen_parameter_of_modes_from_50_cm-1": -0.6, "modes": [{"frequency_cm-1": 51, "symmetry": "A2g", "allowed_in": "neither Raman nor infrared", "gruneisen_parameter": -0.6, "slope_cm-1_per_GPa": -0.8, "kinetic_energy_and_motion": "Ta 63%, Te 37%"}, {"frequency_cm-1": 71, "symmetry": "Eu", "allowed_in": "infrared", "gruneisen_parameter": 1.4, "slope_cm-1_per_GPa": 2.4, "kinetic_energy_and_motion": "Te 100%"}, {"frequency_cm-1": 85, "symmetry": "Eu", "allowed_in": "infrared", "gruneisen_parameter": 1.2, "slope_cm-1_per_GPa": 2.5, "kinetic_energy_and_motion": "Te 87%; stretches Te–Te"}, {"frequency_cm-1": 92, "symmetry": "Eg", "allowed_in": "Raman", "gruneisen_parameter": 0.5, "slope_cm-1_per_GPa": 1.2, "kinetic_energy_and_motion": "Te 65%, Ta 35%"}, {"frequency_cm-1": 102, "symmetry": "B1g", "allowed_in": "Raman", "gruneisen_parameter": 0.8, "slope_cm-1_per_GPa": 1.9, "kinetic_energy_and_motion": "Te 100%; stretches Ta–Te"}, {"frequency_cm-1": 104, "symmetry": "B2g", "allowed_in": "Raman", "gruneisen_parameter": 1.0, "slope_cm-1_per_GPa": 2.4, "kinetic_energy_and_motion": "Te 100%; stretches Ta–Te"}, {"frequency_cm-1": 104, "symmetry": "B1u", "allowed_in": "neither Raman nor infrared", "gruneisen_parameter": 0.5, "slope_cm-1_per_GPa": 1.1, "kinetic_energy_and_motion": "Te 100%"}, {"frequency_cm-1": 107, "symmetry": "B2u", "allowed_in": "neither Raman nor infrared", "gruneisen_parameter": 0.9, "slope_cm-1_per_GPa": 2.3, "kinetic_energy_and_motion": "Te 100%"}, {"frequency_cm-1": 110, "symmetry": "Eg", "allowed_in": "Raman", "gruneisen_parameter": 0.2, "slope_cm-1_per_GPa": 0.4, "kinetic_energy_and_motion": "Te 93%"}, {"frequency_cm-1": 113, "symmetry": "A2g", "allowed_in": "neither Raman nor infrared", "gruneisen_parameter": 1.7, "slope_cm-1_per_GPa": 4.5, "kinetic_energy_and_motion": "Te 100%; stretches Te–Te"}, {"frequency_cm-1": 130, "symmetry": "Eu", "allowed_in": "infrared", "gruneisen_parameter": 0.8, "slope_cm-1_per_GPa": 2.5, "kinetic_energy_and_motion": "Te 100%; stretches Te–Te and Ta–Te"}, {"frequency_cm-1": 131, "symmetry": "A1u", "allowed_in": "neither Raman nor infrared", "gruneisen_parameter": 0.8, "slope_cm-1_per_GPa": 2.4, "kinetic_energy_and_motion": "Te 100%"}, {"frequency_cm-1": 134, "symmetry": "A1g", "allowed_in": "Raman", "gruneisen_parameter": 1.3, "slope_cm-1_per_GPa": 4.2, "kinetic_energy_and_motion": "Te 100%; stretches Te–Te"}, {"frequency_cm-1": 150, "symmetry": "A1g", "allowed_in": "Raman", "gruneisen_parameter": 0.5, "slope_cm-1_per_GPa": 1.9, "kinetic_energy_and_motion": "Te 100%; stretches Te–Te and Ta–Te"}, {"frequency_cm-1": 153, "symmetry": "B2g", "allowed_in": "Raman", "gruneisen_parameter": 1.3, "slope_cm-1_per_GPa": 4.7, "kinetic_energy_and_motion": "Te 100%; stretches Te–Te"}, {"frequency_cm-1": 154, "symmetry": "B1g", "allowed_in": "Raman", "gruneisen_parameter": 1.3, "slope_cm-1_per_GPa": 4.7, "kinetic_energy_and_motion": "Te 100%; stretches Te–Te"}, {"frequency_cm-1": 157, "symmetry": "A2u", "allowed_in": "infrared", "gruneisen_parameter": 0.6, "slope_cm-1_per_GPa": 2.2, "kinetic_energy_and_motion": "Ta 74%, Te 26%; stretches Ta–Te"}, {"frequency_cm-1": 157, "symmetry": "A2g", "allowed_in": "neither Raman nor infrared", "gruneisen_parameter": 0.1, "slope_cm-1_per_GPa": 0.2, "kinetic_energy_and_motion": "Te 64%, Ta 36%; stretches Ta–Te"}, {"frequency_cm-1": 165, "symmetry": "Eg", "allowed_in": "Raman", "gruneisen_parameter": 0.6, "slope_cm-1_per_GPa": 2.5, "kinetic_energy_and_motion": "Ta 57%, Te 43%; stretches Ta–Te"}, {"frequency_cm-1": 180, "symmetry": "Eu", "allowed_in": "infrared", "gruneisen_parameter": 0.55, "slope_cm-1_per_GPa": 2.3, "kinetic_energy_and_motion": "Ta 60%, Te 40%; stretches Ta–Te"}], "bulk_modulus_GPa": 42, "percent_change_of_axes_for_1_percent_of_volume": {"a": 0.34, "c": 0.32}}, "structure": {"cell": {"a": 6.551, "c": 6.859}, "sites": [["Ta", "2a", 0, 0, 0.25], ["Te", "8m", 0.1419, 0.3243, 0]], "relaxed_in": "r²SCAN+rVV10", "starting_structure": "a calculated one from the Materials Project"}, "ground_state": {"method": "r²SCAN+rVV10", "program": "dft", "energy_above_hull_meV_per_atom": 17, "magnetic_order": "none"}, "notes_on_the_results": {"notes": ["If it's really a metal, free electrons largely hide the infrared lines.", "Its harmonic spectrum, by frozen waves, has a mode of 64i cm⁻¹ at A, so the crystal may distort at 0 K, and all of this is for the undistorted structure.", "The remaining notes are on the crystal's structure and ground state.", "The crystal lies 17 meV per atom above another structure of this formula, one from the Materials Project in space group P4/ncc."]}, "run_times": {"this_property": ["r²SCAN+rVV10 relaxation in a fixed cell, 5 runs (10 atoms, 320 k-points): from 8 s (1 step) to 22 s (4 steps) on 16 vCPUs (AMD EPYC), summing to 85 s.", "r²SCAN+rVV10 finite-difference Γ-point phonons with their ground state, 3 runs (10 atoms, 320 k-points): 2.6 to 4.0 min each on 16 vCPUs (AMD EPYC), summing to 9.9 min.", "Together these used 3.0 vCPU-hours."]}}